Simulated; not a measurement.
{"series": "Loss of O from OsOₙ as an atom, in the gas", "what_changes": "the number of ligands, n", "about": "These values are gathered from the members' own records, and the series may have further members that aren't given here. A pair of members is compared in the methods that have both. The methods disagree on it if two put it in opposite orders, each by more than any stated margin, and it's otherwise too close to tell if one is within that margin. Signs are counted likewise. A percentage is null where the mean size is within the margin. Agreement between methods doesn't show that they're right.", "quantities": [{"quantity": "the reaction's enthalpy at 298 K, in kJ/mol", "methods_and_checks": ["Single points, in Gaussian bases, on PBE0-D3(BJ) structures, with shared vibrational and spin–orbit terms. CCSD(T) is in a triple-zeta basis, with MP2's correction to quadruple zeta. A member may never have been made. The check that follows covers only the members that are marked as within it. On 30 measured transition metals' bond enthalpies (nearly all to F, Cl or methyl, and none of them to Zr or Hf), ωB97M-V is off by a mean of 18 kJ/mol (4.8%), and passes the marks that were set beforehand."], "members": [{"member": "OsO4", "note": "ωB97M-V's reaction energy is 33 kJ/mol below CCSD(T)'s 436 (both electronic), so the main value is unsure.", "ωB97M-V": 390.2, "PBE0-D3(BJ)": 429.9, "r²SCAN-D4": 490.0, "ωB97M(2)": 437.1, "CCSD(T)": 423.7}, {"member": "OsO3", "note": "CCSD(T) is unsure for OsO2, whose T1 diagnostic is 0.042.", "ωB97M-V": 575.4, "PBE0-D3(BJ)": 578.0, "r²SCAN-D4": 613.4, "ωB97M(2)": 611.3, "CCSD(T)": 598.9}, {"member": "OsO2", "note": "ωB97M-V's reaction energy is 27 kJ/mol below CCSD(T)'s 635 (both electronic), so the main value is unsure. OsO has a degenerate ground state, whose spin–orbit lowering (about 37 kJ/mol to first order) is treated only roughly, and may be missed in part or wholly. Every method shares that error. The methods disagree on the spin of OsO: the broken-symmetry singlet (a mixture of spins, with ⟨S²⟩ = 0.99 in ωB97M-V) is lower in ωB97M(2). Every value is for the quintet. The methods disagree on the spin of OsO: the triplet is lower in ωB97M(2). Every value is for the quintet. CCSD(T) is unsure for OsO2, whose T1 diagnostic is 0.042. The DFT code warned of OsO in CCSD(T) (reference not lowest), so that method's value is less sure.", "ωB97M-V": 595.9, "PBE0-D3(BJ)": 601.4, "r²SCAN-D4": 643.2, "ωB97M(2)": 649.6, "CCSD(T)": 622.5}, {"member": "OsO", "note": "OsO has a degenerate ground state, whose spin–orbit lowering (about 37 kJ/mol to first order) is treated only roughly, and may be missed in part or wholly. Every method shares that error. The methods disagree on the spin of OsO: the broken-symmetry singlet (a mixture of spins, with ⟨S²⟩ = 0.99 in ωB97M-V) is lower in ωB97M(2). Every value is for the quintet. The methods disagree on the spin of OsO: the triplet is lower in ωB97M(2). Every value is for the quintet. Os has a degenerate ground state, whose spin–orbit lowering (about 39 kJ/mol to first order) is treated only roughly, and may be missed in part or wholly. Every method shares that error. The DFT code warned of OsO in CCSD(T) (reference not lowest), so that method's value is less sure.", "ωB97M-V": 465.5, "PBE0-D3(BJ)": 496.4, "r²SCAN-D4": 546.9, "ωB97M(2)": 499.5, "CCSD(T)": 478.8}], "agreement": {"margin": 4.0, "all methods": {"on_each_member's_sign": {"agree": 4, "disagree": 0}, "on_each_pair's_order": {"agree": 6, "disagree": 0}}, "PBE0-D3(BJ) against ωB97M-V": {"on_each_member's_sign": {"agree": 4, "disagree": 0}, "on_each_pair's_order": {"agree": 6, "disagree": 0}, "mean_difference": 19.7, "mean_absolute_difference_as_percent_of_the_mean_size": 3.9, "mean_absolute_difference_in_changes_between_members_as_percent_of_their_mean_size": 18.8}, "r²SCAN-D4 against ωB97M-V": {"on_each_member's_sign": {"agree": 4, "disagree": 0}, "on_each_pair's_order": {"agree": 6, "disagree": 0}, "mean_difference": 66.6, "mean_absolute_difference_as_percent_of_the_mean_size": 13.1, "mean_absolute_difference_in_changes_between_members_as_percent_of_their_mean_size": 30.2}, "ωB97M(2) against ωB97M-V": {"on_each_member's_sign": {"agree": 4, "disagree": 0}, "on_each_pair's_order": {"agree": 6, "disagree": 0}, "mean_difference": 42.6, "mean_absolute_difference_as_percent_of_the_mean_size": 8.4, "mean_absolute_difference_in_changes_between_members_as_percent_of_their_mean_size": 9.6}, "CCSD(T) against ωB97M-V": {"on_each_member's_sign": {"agree": 4, "disagree": 0}, "on_each_pair's_order": {"agree": 6, "disagree": 0}, "mean_difference": 24.2, "mean_absolute_difference_as_percent_of_the_mean_size": 4.8, "mean_absolute_difference_in_changes_between_members_as_percent_of_their_mean_size": 8.8}}}, {"quantity": "the length of the bond that breaks, in Å", "methods_and_checks": ["Relaxed in PBE0-D3(BJ), in the DFT code. On 33 measured gas-phase bond lengths, PBE0-D3(BJ) is off by a mean of 0.009 Å (0.5%), and passes the marks that were set beforehand."], "members": [{"member": "OsO4", "PBE0-D3(BJ)": 1.686}, {"member": "OsO3", "PBE0-D3(BJ)": 1.677}, {"member": "OsO2", "PBE0-D3(BJ)": 1.676}, {"member": "OsO", "PBE0-D3(BJ)": 1.702}]}]}